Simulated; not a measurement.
{"formula": "MnCoNi14", "space_group": "Amm2", "property": "magnetic ground state among collinear orders", "method": {"name": "r²SCAN", "program": "dft", "known_error": "On metals of V to Ni other than oxides and halides in our tests, it told rightly whether a magnet has a net moment or is an antiferromagnet in 82 of 96, made strong magnets' net moments 14% too large on average, and gave moments to 13 of 22 that have no magnetic order. Its competing phases and elements may have used any of our builds. Put on one zero, their energies agreed within 0.13 meV per atom in nine of ten, but about one magnetic run in fifty ended in another state."}, "notes": ["The moments are spins alone, and a site's is that within a sphere whose radius is about 0.4 of its atom's shortest bond.", "A label such as Ni1 counts that element's sites, in the structure's order.", "Moments that are too large can reverse the polarisation's sign, as they do in iron.", "r²SCAN puts the magnetic metals Cr, Fe and Co too low in energy beside many of their compounds, so one that has been made can seem unstable, most of all where that element is among its competing phases.", "In our tests r²SCAN made most magnetic metals' net moments too large, a few by over half. A weak moment can be several times too large, and even a large one may not be real."], "caution": "Some of these results are doubtful; see the notes after them.", "values": {"magnetic_order": "ferromagnetic", "kind_of_order_is_decided_in_this_method": true, "net_moment_μB_per_formula_unit": 15.37, "magnetisation_T": 1.05, "site_moments_μB": {"Mn": 3.45, "Co": 1.95, "Ni1": 0.75, "Ni2": 0.79, "Ni3": 0.83, "Ni4": 0.78, "Ni5": 0.76, "Ni6": 0.79, "Ni7": 0.78}, "spin_polarisation_at_fermi_level_percent": -72, "list_of_orders": [{"order": "parallel spins", "energy_meV_per_magnetic_atom": 0}, {"order": "spins opposed in none of the Co–Mn pairs at 2.47 Å, none at 4.28 Å and half of the Mn–Mn pairs at 8.10 Å", "energy_meV_per_magnetic_atom": 13.1}, {"order": "spins opposed in half of the Co–Mn pairs at 2.47 Å, half at 4.28 Å and none of the Mn–Mn pairs at 8.10 Å", "energy_meV_per_magnetic_atom": 21}, {"order": "Co opposed to Mn (spins opposed in all of the Co–Mn pairs at 2.47 Å, all at 4.28 Å and none of the Mn–Mn pairs at 8.10 Å)", "energy_meV_per_magnetic_atom": 55}]}, "structure": {"cell": {"a": 8.098, "b": 4.942, "c": 8.563}, "sites": [["Mn", "2a", 0, 0, 0], ["Co", "2a", 0, 0, 0.4989], ["Ni", "2b", 0.5, 0, 0.1693], ["Ni", "2b", 0.5, 0, 0.6684], ["Ni", "4c", 0.2475, 0, 0.3364], ["Ni", "4c", 0.2522, 0, 0.8356], ["Ni", "4d", 0, 0.2494, 0.7495], ["Ni", "4e", 0.5, 0.2489, 0.4173], ["Ni", "8f", 0.2514, 0.2489, 0.5857]], "relaxed_in": "r²SCAN", "starting_structure": "a calculated one from the Alexandria database"}, "ground_state": {"method": "r²SCAN", "program": "dft", "energy_above_hull_meV_per_atom": 38}, "notes_on_the_results": {"notes": ["By their coarse meshes of k-points, the list's energies can be several meV off.", "The polarisation is averaged over about 0.1 eV, and is negative since it favours the minority spin.", "This is the lowest state found from 15 collinear starts. The list's distances and energies, per Mn or Co or Ni atom, are from rougher runs with fewer k-points, on the structure relaxed from parallel spins. With the two compared states relaxed and with the full k-points, the best other state of short period (spins opposed in none of the Co–Mn pairs at 2.47 Å, none at 4.28 Å and all of Mn–Mn at 8.10 Å) lies 24 meV per Mn or Co or Ni atom higher. An order that turns over less often, as with two layers up and two down, or unevenly, as with one spin in four, lies closer to parallel spins, at +12.1 meV per Mn or Co or Ni atom with the full k-points, but isn't counted as the best other state. At least one more order whose period is longer than the shortest in its direction lies closer too, and isn't counted either. The list leaves out further states, from +26 up."]}}